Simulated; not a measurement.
{"formula": "Lu3Ru2Cu", "space_group": "P4/mmm", "property": "Bader charges", "method": {"name": "r²SCAN, with Bader's analysis of the density", "program": "our DFT code", "known_error": "In our tests on over 100 crystals, our DFT code's and VASP's mean charges of an element differed by 0.01 e in the median, and by about 0.3 e at most, in perchlorates, where our DFT code's match a calculation with all the electrons."}, "notes": ["A Bader charge is not an oxidation state: in a salt it's usually smaller, and in an alloy it also counts how the atoms share the space.", "Our own script averages the atoms' charges, and gives any maximum of the density on a bond between two like atoms of a non-metal or metalloid to those atoms.", "Electrons between the atoms, as in an electride, count as an atom's unless the density has a maximum there."], "structure": {"cell": {"a": 3.345, "c": 9.935}, "sites": [["Lu", "1a", 0, 0, 0], ["Lu", "2g", 0, 0, 0.3256], ["Ru", "2h", 0.5, 0.5, 0.1712], ["Cu", "1d", 0.5, 0.5, 0.5]], "relaxed_in": "r²SCAN", "starting_structure": "a calculated one from the Open Quantum Materials Database"}, "values": {"mean_charges_e": {"Lu": 1.43, "Ru": -1.59, "Cu": -1.11}, "mean_basin_volumes_Å3": {"Lu": 14.4, "Ru": 23.6, "Cu": 21.0}}, "ground_state": {"method": "r²SCAN", "program": "our DFT code", "energy_above_hull_meV_per_atom": 8, "magnetic_order": "none"}, "run_times": {"this_property": ["Our DFT code, r²SCAN single point with Bader charges (6 atoms, 768 k-points): 43 s on 4 vCPUs (Intel Xeon)."]}}